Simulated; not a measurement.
{"formula": "BiMgPuO6", "space_group": "P-31c", "property": "magnetic ground state among collinear orders", "method": {"name": "r²SCAN", "program": "dft", "known_error": "On compounds of Ce, Yb and the actinides in our tests, it told rightly whether a magnet has a net moment or is an antiferromagnet in 29 of 41, and gave moments to 30 of 43 that have no magnetic order."}, "notes": ["The moments are spins alone, and a site's is that within a sphere whose radius is about 0.4 of its atom's shortest bond.", "The values with spin–orbit coupling rest on a further run, with no atom moved and the spins started along c. All the others leave it out. A small change in an actinide's spin doesn't show that the coupling matters little.", "A partly filled 5f shell has several states in r²SCAN, and a calculation can end in one that is up to 0.1 eV per atom above the lowest, with another gap and another ranking of the magnetic orders.", "The moments on plutonium are the spins alone, without the orbital moment, which opposes the spin and is usually as large or larger. The real moments on plutonium, and their order, may be quite different, or they may vanish.", "r²SCAN puts the filled 5f levels of plutonium too high and the empty ones too low, so the real gap may be much wider than r²SCAN's, as it was by 1.5 to 2 eV in our tests of three dioxides.", "With spin–orbit coupling a gap in r²SCAN is usually too narrow, so it needn't be nearer the real one than the gap without."], "caution": "Some of these results are doubtful; see the notes after them.", "values": {"magnetic_order": "antiferromagnetic", "kind_of_order_is_decided_in_this_method": true, "net_moment_μB_per_formula_unit": 0.0, "site_moments_μB": {"Pu": [1.19, -1.19], "O": [0.06, -0.06]}, "with_spin_orbit": {"sizes_of_spin_moments_μB": {"Pu": 1.09}}, "without_it_on_the_same_k_points": {"sizes_of_spin_moments_μB": {"Pu": 1.19}}, "list_of_orders": [{"order": "the ground state's order (spins opposed in 2/3 of the Pu–Pu pairs at 5.37 Å and 1/3 at 5.83 Å)", "energy_meV_per_magnetic_atom": -1.5}, {"order": "spins opposed in none of the Pu–Pu pairs at 5.37 Å and all at 5.83 Å", "energy_meV_per_magnetic_atom": -1.0}, {"order": "spins opposed in 2/3 of the Pu–Pu pairs at 5.37 Å and half at 5.83 Å", "energy_meV_per_magnetic_atom": -0.9}, {"order": "spins opposed in none of the Pu–Pu pairs at 5.37 Å and half at 5.83 Å", "energy_meV_per_magnetic_atom": -0.5}, {"order": "parallel spins", "energy_meV_per_magnetic_atom": 0}]}, "structure": {"cell": {"a": 5.368, "c": 9.883}, "sites": [["Bi", "2b", 0, 0, 0], ["Mg", "2c", "1/3", "2/3", 0.25], ["Pu", "2d", "2/3", "1/3", 0.25], ["O", "12i", 0.0127, 0.3635, 0.6392]], "relaxed_in": "r²SCAN", "starting_structure": "a calculated one from the Alexandria database"}, "ground_state": {"method": "r²SCAN", "program": "dft", "energy_above_hull_meV_per_atom": 39}, "notes_on_the_results": {"notes": ["By their coarse meshes of k-points, the list's energies can be several meV off.", "Spins are opposed in 2/3 of the Pu–Pu pairs at 5.37 Å and in 1/3 at 5.83 Å. The spins form (100) layers 1.6 to 3.1 Å apart, two up and two down.", "This is the lowest state found from seven collinear starts. The list's distances and energies, per Pu, are from rougher runs with fewer k-points, on the structure relaxed from parallel spins. With the full k-points, and relaxed only where that promised a gain, this state lies 1.5 meV per Pu below parallel spins. Relaxing this order promised next to no gain, so its structure is the one to which the parallel start relaxed. The list leaves out further states, from −0.2 up.", "The ground state's band edges weren't searched for again with spin–orbit coupling, so its gap with that may be too wide."]}}